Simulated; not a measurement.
{"formula": "RbBe2P3O10", "space_group": "C2/c", "property": "point defect", "of": {"defect": "Mn on Be's site"}, "method": {"name": "r²SCAN supercell at one k-point, searched from several starting structures in PBEsol, corrected for its size, and set against HSE06's band edges", "program": "VASP 6.6.1, with our DFT code for the band edges and the permittivity, and pydefect 0.10.1 for the correction", "known_error": "Twenty-nine levels of Ti to Cu, nearly all in tetrahedral semiconductors, were 0.2 eV from measured ones on average, but both in gaps of over 3.5 eV were 0.8 too high; formation energies were 0.5 eV off for Schottky and Frenkel pairs, nearly all in halides, and a like calculation of neutral oxygen vacancies was 0.8 eV off."}, "notes": ["Charges from +3 to −3 were calculated, in a supercell of 128 atoms whose images lie 12.2 Å apart. There, at one mean-value k-point, away from Γ, VASP relaxed 43 defect structures with PBEsol, and then, with r²SCAN, the best at each charge that the defect held. A relaxation stops, often at its first step in the second functional, once it is predicted to gain under 4 meV more in the first or 8 meV in the second, and that gain is counted. One that runs out of steps may have up to 50 meV left. The size correction (after Kumagai and Oba) uses a static permittivity of 4.7 to 6.1 by axis.", "Only the nearest neighbours are listed, so longer bonds may be left out.", "The remaining notes are on the crystal's structure and ground state.", "The gap in r²SCAN is typically 20 to 30% too narrow, by our tests."], "caution": "Some of these results are doubtful; see the notes after them.", "values": {"stable_charges": null, "transition_levels": null, "formation_energy_with_fermi_level_at_valence_band_top_eV": null, "formation_energy_with_fermi_level_in_mid_gap_eV": null}, "structure": {"cell": {"a": 12.213, "b": 8.715, "c": 8.956, "beta": 117.4}, "sites": [["Rb", "4e", 0, 0.2001, 0.25], ["Be", "8f", 0.2438, 0.0438, 0.0623], ["P", "4e", 0, 0.6188, 0.25], ["P", "8f", 0.1828, 0.1849, 0.7467], ["O", "8f", 0.0486, 0.2709, 0.6523], ["O", "8f", 0.106, 0.4727, 0.8763], ["O", "8f", 0.1707, 0.0675, 0.8625], ["O", "8f", 0.1955, 0.115, 0.6018], ["O", "8f", 0.2246, 0.1893, 0.1629]], "relaxed_in": "r²SCAN", "starting_structure": "a measured one from the Crystallography Open Database"}, "ground_state": {"method": "r²SCAN", "program": "our DFT code", "energy_above_hull_meV_per_atom": 0, "magnetic_order": "none"}, "notes_on_the_results": {"notes": ["The band edges are HSE06's, by our DFT code, 7.6 eV apart. Aligned by the mean electrostatic potential, HSE06's valence-band top lies 0.87 eV below r²SCAN's, and its conduction-band bottom 0.31 eV above r²SCAN's, whose gap is 6.42 eV with the supercell's settings. Unless it is said below, a deep level stays put while those edges move, so its depth changes by that edge's shift.", "The defect's levels aren't settled, since at a charge of +3, +2, +1, −1, −2 and −3 a run didn't finish or didn't settle.", "The study goes on without counting those runs of the defect, so none of the numbers below is settled. That leaves no calculated state at a charge of +3, though one there may be stable. It may lie far lower, so any formation energy below may be far too high, and any charge beyond those that were calculated is a guess. As the Fermi level rises through the gap, the defect's charge goes from +2 to 0, then −2, then −3. (+2/0) lies 1.37 eV above the valence-band top and 6.22 eV below the conduction-band bottom. It takes more than one electron at once (negative U), and there the charge +1 lies 1.31 eV higher. (0/−2) lies 6.35 eV above the valence-band top and 1.25 eV below the conduction-band bottom. It takes more than one electron at once (negative U), and there the charge −1 lies 0.66 eV higher. (−2/−3) lies 7.16 eV above the valence-band top and 0.44 eV below the conduction-band bottom.", "At a charge of +2, with three unpaired electrons and 93% of the atoms' spin on one Mn, it has 5 O at 1.80 to 2.05 Å, where Be had 4 O at 1.60 to 1.66 Å, and lies 0.4 Å off the site, and 2 O atoms have moved 0.7 to 0.8 Å off their sites. At a charge of 0, with five unpaired electrons and 96% of the atoms' spin on one Mn, it has 4 O at 1.97 to 2.05 Å, where Be had 4 O at 1.60 to 1.66 Å. At a charge of −2, with five unpaired electrons and 95% of the atoms' spin on one Mn, it has 4 O at 1.95 to 2.08 Å, where Be had 4 O at 1.60 to 1.66 Å, and one O atom has moved 1.1 Å away from the defect's site. At a charge of −3, with four unpaired electrons and 91% of the atoms' spin on one Mn, it has 3 O at 1.91 to 2.07 Å and 1 P at 2.28 Å, where Be had 4 O at 1.60 to 1.66 Å (of which 1 O is now 3.18 Å away), and lies 0.7 Å off the site, and one O atom has moved 2.3 Å away from the defect's site.", "Formation energy, not settled: 0.66 eV with the Fermi level in mid-gap (−2.09 eV at the valence-band top and −2.28 eV at the conduction-band bottom), under the conditions of growth that favour the defect most, with chemical potentials, counted from the elements at 0 K, of −1.43 eV for Mn and −3.41 eV for Be, in equilibrium with solid Mn₂P₂O₇, solid Rb₂MnP₂O₇ (structure by analogy) and solid Rb₂MnP₄O₁₂ from the Materials Project. Where the energy is below zero, the defect would form until it had moved the Fermi level.", "At a charge of −3 the defect can capture a hole from the valence-band top, which frees 7.16 eV. Its luminescence isn't settled, since its levels aren't, so these numbers are only for information. The atoms then rearrange, by 20.6 amu^½ Å in mass-weighted distance, and give 3.63 eV to phonons, so the emission peaks at 3.53 eV. Of that relaxation, 0.39 eV is the correction for the cell's size, mostly for the ions' polarisation beyond it. The motion and its forces are only those within the cell. An atom moves by 1.5 Å or more, so that distance is too long if a like site lies nearer. By the forces that set off that motion, the phonons' mean energy is 37 meV, and so the Huang–Rhys factor is 97. That makes the band 0.87 eV wide at half its height in the cold, and 1.10 eV at 300 K. The two states' parabolas cross 0.86 eV up, which is the classical barrier to capture without light. Any error in HSE06's gap passes into these energies.", "At a charge of +3, +2, +1, 0, −1, −2 and −3 at least one starting structure didn't settle, or rearranged the whole cell, and is left out. Where Mn has a partly filled d or f shell, its levels are less sure, since r²SCAN misplaces such a shell."]}, "run_times": {"this_property": ["Our DFT code, r²SCAN single point (32 atoms, 3×3×3 k-mesh): 12 s on 4 vCPUs (AMD EPYC).", "Our DFT code, HSE06 single point with band energies (32 atoms, 16 k-points, bands at 1 k-point): 68 s on 16 vCPUs (AMD EPYC).", "Our DFT code, r²SCAN single point with band energies (32 atoms, 48 k-points, bands at 4 k-points): 10 s on 16 vCPUs (AMD EPYC).", "Our DFT code, r²SCAN DFPT Γ-point phonons, permittivity and Born charges with their ground state (32 atoms, 3×3×3 k-mesh, further k-points of its own for the field's response): 52 s on 16 vCPUs (AMD EPYC).", "pydefect, finite-size charge corrections, 30 runs: 1 to 4 s each on 4 vCPUs, summing to 74 s.", "Its runs, timed or not, include those on the perfect crystal, and any on an element, but not those behind its hull of competing phases."]}}